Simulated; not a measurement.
{"formula": "YF3", "space_group": "Pnma", "property": "vacancy", "of": {"defect": "Y vacancy", "charge": 0}, "method": {"name": "r²SCAN supercell, relaxed in a fixed cell", "program": "dft", "known_error": "In 25 pure metals the vacancy's energy was 0.3 eV from the measured one on average and up to 1.1 eV off, and five vacancies other than O's in compounds with a gap were 0.2 to 1.1 eV too low; no alloy or metallic compound was checked, and of magnetic compounds only two oxides, whose O vacancies were 0.3 and 0.9 eV too high."}, "notes": ["It is in a supercell of 96 atoms that repeats every 10.3 Å.", "In the compound the chemical potential of Y is at most its element's, and wherever it is lower, the vacancy costs less by as much.", "Only the neutral defect was calculated, though in a crystal with a gap a charged one may cost less.", "The remaining notes are on the crystal's structure and ground state.", "The gap of a halide in r²SCAN is typically 25 to 35% too narrow, by our tests."], "caution": "Some of these results are doubtful; see the notes after them.", "values": {"formation_energy_with_its_atom_put_in_its_element_eV": 21.13, "the_same_with_no_atom_moved_eV": 22.04, "element_as": "hcp Y (space group P6_3/mmc, ferromagnetic in r²SCAN, unlike the real metal; the moments lower that metal by about 40 meV per Y atom)", "change_of_net_moment_muB": 3.0}, "structure": {"cell": {"a": 6.378, "b": 6.862, "c": 4.375}, "sites": [["Y", "4c", 0.1311, 0.25, 0.0621], ["F", "4c", 0.4775, 0.25, 0.912], ["F", "8d", 0.1653, 0.5632, 0.8798]], "relaxed_in": "r²SCAN", "starting_structure": "a measured one from the Crystallography Open Database"}, "ground_state": {"method": "r²SCAN", "program": "dft", "energy_above_hull_meV_per_atom": 0, "magnetic_order": "none"}, "notes_on_the_results": {"notes": ["Relaxing moves the nearest atoms: 9 F by between 0.17 Å inwards and 0.30 Å outwards. The distances that shorten by 0.4 Å or more, to under 3.6 Å, are 2 F–F from 2.59 to 1.98 Å.", "The crystal's gap in r²SCAN is 8.67 eV, and the vacancy leaves 2.0 empty states in it, about 1.6 eV above the valence band, and 1.0 empty states about 0.3 eV above the valence band. Further empty levels lie down to about 0.2 eV under the conduction band, and its filled levels lie up to about 0.2 eV above the valence band.", "Many real oxides, nitrides and halides trap a hole on one or two anions beside a cation's vacancy, and a functional without exact exchange tends to spread it. So such a vacancy's empty levels may lie much deeper in the gap, and nothing here shows that it is a shallow acceptor.", "A learned potential (PET-OMat) gave DFT its first guess. It also pushed the atoms around this vacancy to look for other minima, and the lowest that it reached in that way led DFT to a higher form. From the undistorted crystal, DFT reached the same energy. Four further starting structures for DFT had a new bond between two of the vacancy's anions. Those gave no clearly lower form. Also relaxed: the same site from a pushed guess, 0.03 eV higher (its largest move is F's 2.11 Å, its shortest new contact is F–F at 1.58 Å and its highest filled level lies about 0.5 eV above the valence band); the same site from a starting structure with bonded anions, 0.29 eV higher (its largest move is F's 1.18 Å, its shortest new contact is F–F at 1.50 Å and its highest filled level lies about 0.4 eV above the valence band); the same site from a starting structure with bonded anions, 0.57 eV higher (its largest move is F's 0.94 Å and its shortest new contact is F–F at 1.41 Å); the same site from a starting structure with bonded anions, 0.61 eV higher; the same site from a starting structure with bonded anions, 0.85 eV higher."]}, "run_times": {"this_property": ["The learned potential PET-OMat, relaxations of a supercell with a vacancy (95 atoms, 1 defect position): 47 s on 16 vCPUs (Intel Xeon).", "r²SCAN relaxation in a fixed cell, 15 runs (9 k-points): from 42 s (96 atoms, 5 steps) to 4.2 min (95 atoms, spin-polarised, 10 steps) on 16 vCPUs, summing to 38 min.", "r²SCAN single point, 22 runs (95 atoms, spin-polarised): from 61 s to 2.9 min (both of those: 9 k-points) on 16 vCPUs, summing to 35 min.", "r²SCAN single point, 2 runs (16 atoms): 17 s (54 k-points) and 26 s (108 k-points) on 4 vCPUs (AMD EPYC).", "Together these used 20 vCPU-hours.", "Its runs, timed or not, include those on the perfect crystal, but not any shared ones behind its element's energy."]}}